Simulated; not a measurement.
{"molecule": "Sc(SH)2", "what": "The cross section and rate for the ionisation of bis(sulfanyl)scandium by electrons, with its polarisability, in the gas", "formula": "H2S2Sc", "ligands": {"SH": "sulfanyl"}, "about": "Each species is calculated as one molecule in vacuum, in its lowest form found. Molecules are chosen to fill series, and some have never been made.", "series": ["The ions of M(SH)2, in the gas", "The ions of ScX2, in the gas", "The ions of Sc(SH)ₙ, in the gas"], "method": {"structure": "The lowest form found of the neutral, a doublet, from starts that the learned potential OrbMol-v2 proposed. It was relaxed in ωB97X-D3(BJ), in PySCF.", "cross_section": "The binary-encounter-Bethe (BEB) model of Kim and Rudd (Phys. Rev. A 50, 3954), a formula with no fitted constant, on the binding and kinetic energies of Hartree–Fock orbitals from PySCF 2.15.1. Those are in def2-TZVP. The level with the largest share (96%) of the orbital that ωB97X-D3(BJ)'s ion lacks is moved to ωB97M-V's vertical ionisation energy, as is any that lies above that, and the others keep Hartree–Fock's energies, which are often too deep. The rates depend strongly on those levels, so they're rougher than the peak. It's the total over all the ions that a collision gives, but leaves out excitation followed by autoionisation. Orbitals of like energies are listed together. Atoms beyond Ne have that basis uncontracted, and SBKJC core potentials, after Huo and Kim (Chem. Phys. Lett. 319, 576). Ionisation from those cores is left out.", "on_G₀W₀'s_levels": "The same sum, on ωB97X-D3(BJ)'s orbitals in that basis, with their binding energies from PySCF's G₀W₀ (density-fitted, by analytic continuation), and with no level moved. Each estimates a band of the photoelectron spectrum, without spin–orbit coupling, though beyond about 20 eV a real band often breaks up into satellites. Levels that DFT puts deeper than 40 eV only keep DFT's energies, and are marked so. A level's make-up is Löwdin's, in the free atoms' orbitals. Each spin has levels of its own, which only roughly stand for the ion's multiplets.", "dipole_and_polarisability": "ωB97M-V without its VV10 term, in PySCF, with all electrons in x2c-TZVPPall and diffuse functions. The polarisability is the electronic part alone, from the dipole in small static fields."}, "checks_against_measurements": ["On 1 measured peak cross section of a transition metal's compound, BEB on Hartree–Fock's levels is off by 0.30 Å² (2.0%), but that is too few to judge. BEB on G₀W₀'s levels is off by 9.7%.", "The rates, and the cross sections away from the peak, aren't checked.", "On 23 measured first photoelectron bands of transition metals' compounds (mostly closed shells), G₀W₀ is off by a mean of 0.25 eV (2.6%) and at most 0.7 eV, which passes the limit of 5% that was set beforehand. Their deeper levels aren't checked.", "On 16 measured polarisabilities (of hydrides, halides, three metallocenes and OsO4), ωB97M-V is off by a mean of 0.31 Å³ (3.6%), which passes the limit of 6% that was set beforehand, as do its trends. It had no case like this one, so this counts as unchecked."], "vertical_ionisation_energy_eV": {"ωB97M-V": 7.16, "PBE0-D3(BJ)": 7.11, "r²SCAN-D4": 7.01, "B2GP-PLYP-D3(BJ)": 7.08, "CCSD(T)": 7.11}, "Hartree–Fock_orbitals_[binding_eV,kinetic_eV,electrons]": [[8.2, 43.2, 1, "moved to the ionisation energy"], [10.0, 17.3, 4], [10.4, 21.6, 2], [11.4, 20.1, 1], [11.6, 24.0, 1], [14.2, 18.1, 4], [25.2, 12.6, 4], [43.6, 56.6, 2], [44.7, 56.8, 3], [45.4, 56.6, 1], [72.1, 32.4, 2]], "BEB_cross_section_Å²": {"8 eV": 0.0986, "10 eV": 0.349, "12 eV": 1.59, "15 eV": 3.73, "20 eV": 6.84, "30 eV": 10.2, "50 eV": 12.3, "70 eV": 12.3, "100 eV": 11.5, "200 eV": 8.61, "500 eV": 4.86, "1000 eV": 2.9}, "its_peak": {"eV": 60, "Å²": 12.4}, "BEB_rate_coefficient_for_Maxwellian_electrons_m³_per_s": {"kT = 2 eV": {"value": 8.2e-16, "with_the_methods'_highest_and_lowest_ionisation_energies": [8.2e-16, 8.6e-16]}, "kT = 3 eV": {"value": 5.1e-15, "with_the_methods'_highest_and_lowest_ionisation_energies": [5.1e-15, 5.2e-15]}, "kT = 5 eV": {"value": 2.6e-14, "with_the_methods'_highest_and_lowest_ionisation_energies": [2.6e-14, 2.7e-14]}, "kT = 10 eV": {"value": 1.1e-13, "with_the_methods'_highest_and_lowest_ionisation_energies": [1.1e-13, 1.1e-13]}}, "on_G₀W₀'s_levels": {"G₀W₀_levels_[binding_eV,kinetic_eV,electrons,make-up]": [[7.0, 50.7, 1, "58% Sc 3d, 29% Sc 4s"], [9.6, 17.3, 2, "96% S 3p"], [9.8, 21.0, 4, "88% S 3p"], [10.8, 21.4, 1, "82% S 3p"], [10.9, 24.3, 1, "80% S 3p"], [13.5, 18.3, 4, "56% S 3p, 25% H 1s"], [21.5, 12.8, 4, "70% S 3s"], [38.6, 55.9, 3, "99% Sc 3p"], [39.5, 56.5, 3, "100% Sc 3p"], [62.0, 32.1, 2, "99% Sc 3s", "DFT's"]], "BEB_cross_section_Å²": {"8 eV": 0.106, "10 eV": 0.475, "12 eV": 1.94, "15 eV": 4.29, "20 eV": 7.51, "30 eV": 11.2, "50 eV": 13.4, "70 eV": 13.4, "100 eV": 12.4, "200 eV": 9.3, "500 eV": 5.23, "1000 eV": 3.11}, "its_peak": {"eV": 58, "Å²": 13.5}, "BEB_rate_coefficient_for_Maxwellian_electrons_m³_per_s": {"kT = 2 eV": 9.6e-16, "kT = 3 eV": 5.9e-15, "kT = 5 eV": 3e-14, "kT = 10 eV": 1.2e-13}, "agreement": "Its first level, at 7.03 eV, is 2% below ωB97M-V's vertical ionisation energy. Its peak is 9% above that on Hartree–Fock's levels, and its rate at kT = 3 eV is 15% above theirs."}, "in_ωB97M-V": {"dipole_moment_D": 2.99, "mean_polarisability_Å³": 14.5}, "atoms_in_ωB97X-D3(BJ)_Å": "Sc 0.000 0.000 0.000; S 2.377 -0.047 0.275; H 2.131 -0.885 1.308; S -1.880 1.242 -0.808; H -2.592 0.549 0.109", "run_times": ["ωB97X-D3(BJ) relaxations of a neutral species, with its vibrations, and its single points in four functionals and with spin–orbit coupling, and its ions at that structure, its Hartree–Fock orbitals and its dipole in small fields, in PySCF (5 atoms): 440 s on 4 vCPUs (AMD EPYC).", "ωB97X-D3(BJ) single points of a neutral and its cation, with the neutral's Hartree–Fock orbitals and G0W0 levels, in PySCF (5 atoms): 59 s on 4 vCPUs (AMD EPYC)."]}